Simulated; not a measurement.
{"formula": "NaPuCl6", "space_group": "Fm-3m", "property": "magnetic ground state among collinear orders", "method": {"name": "r²SCAN+rVV10", "program": "dft", "known_error": "On compounds of Ce, Yb and the actinides in our tests, it told rightly whether a magnet has a net moment or is an antiferromagnet in 29 of 41, and gave moments to 30 of 43 that have no magnetic order."}, "notes": ["The moments are spins alone, and a site's is that within a sphere whose radius is about 0.4 of its atom's shortest bond.", "The values with spin–orbit coupling rest on a further run, with no atom moved and the spins started along c. All the others leave it out. A small change in an actinide's spin doesn't show that the coupling matters little.", "A partly filled 5f shell has several states in r²SCAN, and a calculation can end in one that is up to 0.1 eV per atom above the lowest, with another gap and another ranking of the magnetic orders.", "The moments on plutonium are the spins alone, without the orbital moment, which opposes the spin and is usually as large or larger. The real moments on plutonium, and their order, may be quite different, or they may vanish.", "r²SCAN puts the filled 5f levels of plutonium too high and the empty ones too low, so the real gap may be much wider than r²SCAN's, as it was by 1.5 to 2 eV in our tests of three dioxides."], "caution": "Some of these results are doubtful; see the notes after them.", "structure": {"cell": {"a": 10.535}, "sites": [["Na", "4a", 0, 0, 0], ["Pu", "4b", 0.5, 0.5, 0.5], ["Cl", "24e", 0.2619, 0, 0]], "relaxed_in": "r²SCAN+rVV10", "starting_structure": "a calculated one from the Alexandria database"}, "values": {"magnetic_order": "antiferromagnetic", "kind_of_order_is_decided_in_this_method": false, "net_moment_μB_per_formula_unit": 0.0, "site_moments_μB": {"Pu": [3.24, -3.24], "Cl": [0.07, -0.07]}, "with_spin_orbit": {"sizes_of_spin_moments_μB": {"Pu": 2.91}}, "without_it_on_the_same_k_points": {"sizes_of_spin_moments_μB": {"Pu": 3.24}}, "list_of_orders_from_another_structure_or_filling": [{"order": "the ground state's order (spins opposed in half of the Pu–Pu pairs at 7.45 Å)", "energy_meV_per_magnetic_atom": -0.4}, {"order": "spins opposed in 2/3 of the Pu–Pu pairs at 7.45 Å", "energy_meV_per_magnetic_atom": -0.1}, {"order": "parallel spins", "energy_meV_per_magnetic_atom": 0}]}, "ground_state": {"method": "r²SCAN+rVV10", "program": "dft", "energy_above_hull_meV_per_atom": 140}, "notes_on_the_results": {"notes": ["By their coarse meshes of k-points, the list's energies can be several meV off.", "The runs in the list of orders had another structure, spin state or filling of the orbitals than the ground state, so their energies don't measure the coupling of its spins.", "The magnetic order is undecided, since the lowest states are too close to rank with confidence. One of them has a net moment of 3.0 μB per formula unit, and the values are for another. Spins are opposed in half of the Pu–Pu pairs at 7.45 Å and in all at 10.54 Å. The spins form alternating (111) layers, 6.1 Å apart. With its spins parallel, the net moment is 3.00 μB per formula unit, which counts the spin outside the spheres too. The spins lie 7.4 Å or more apart and hardly couple, so they would be paramagnetic at all but the lowest temperatures.", "This is the lowest state found from 11 collinear starts. The list's distances and energies, per Pu, are from rougher runs with fewer k-points, on one structure close to the final one. With the two compared states relaxed and with the full k-points, this state lies 0.5 meV per Pu below parallel spins.", "Parallel spins gain 379 meV per Pu on leaving the crystal's symmetry, under which the electrons share a degenerate level's orbitals equally. That comes from filling some of those orbitals rather than others, together with the distortion, and mostly from the filling if the atoms hardly move. The comparison of the orders allows for it.", "Spin–orbit coupling, which the search of orders leaves out, splits an f shell's levels by itself, so the real crystal may gain nothing by distorting.", "A distortion to a lower symmetry shifts atoms by up to 0.02 Å, which is averaged out in the structure that is given."]}}